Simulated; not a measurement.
{"formula": "BeTe", "space_group": "F-43m", "property": "second-order optical susceptibility", "method": {"name": "r²SCAN perturbation theory to third order, for the electrons at low frequency with the ions held", "program": "The DFT code, with our own scripts for the figures over directions", "known_error": "In our tests on 17 crystals with gaps over 1.5 eV in r²SCAN, a main entry was typically 15% from the one measured with infrared light and at worst 3 times it, in NaNO₂, and small entries were far rougher."}, "notes": ["The response has local fields but no excitons, and keeps r²SCAN's own gap, which is about 2.4 eV on its k-mesh, though a mesh can miss the band edges.", "d is half of χ⁽²⁾, in Voigt's notation with x, y and z along a, b and c. Symmetry, and Kleinman's at low frequency, gives the entries that aren't listed, and all change sign in the inverted crystal.", "A powder's d is Kurtz and Perry's root mean square over orientations, which ignores phase matching. The largest d is a size, without its sign.", "A direction in square brackets is a lattice vector's.", "The values leave out spin–orbit coupling.", "The remaining notes are on the crystal's structure and ground state.", "The gap in r²SCAN is typically 20 to 30% too narrow, by our tests.", "With spin–orbit coupling a gap in r²SCAN is usually too narrow, so it needn't be nearer the real one than the gap without."], "structure": {"cell": {"a": 5.658}, "sites": [["Be", "4a", 0, 0, 0], ["Te", "4c", 0.25, 0.25, 0.25]], "relaxed_in": "r²SCAN", "starting_structure": "a calculated one from the Materials Project"}, "values": {"powder_d_pm_per_V": 6.77, "largest_d_with_pump_and_harmonic_polarised_alike_pm_per_V": 9.25, "light_polarised_for_that_d": "along [111]", "d_pm_per_V": {"d14": 8.01}, "refractive_index": 2.623, "miller_ratio_pm_per_V": 0.033}, "measured": ["Measured: refractive index 2.65 (at 589 nm)."], "ground_state": {"method": "r²SCAN", "program": "dft", "energy_above_hull_meV_per_atom": 0, "magnetic_order": "none"}, "notes_on_the_results": {"notes": ["Miller's ratio is the powder's d over the cube of the mean linear susceptibility. The run bounds its own numerical error at 0.04 pm/V in an entry of d."]}, "run_times": {"this_property": ["r²SCAN DFPT Raman tensors and χ⁽²⁾ with their ground state (2 atoms, 4×4×4 k-mesh, 8×8×8 k-mesh for the field's response in a reduced basis): 87 s on 16 vCPUs (AMD EPYC)."]}}